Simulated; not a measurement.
{"formula": "HfFeSi2", "space_group": "Immm", "property": "orbital make-up of the electronic states", "method": {"name": "r²SCAN, with Löwdin's projections of the states", "program": "our DFT code", "known_error": "In our tests on 61 crystals, our DFT code and VASP agreed within 0.05 eV on a centre and 1 point on a share nine times in ten, but another choice of orbitals often changes a share by 10 to 60% of itself, and typically moves a centre by 0.1 eV, or by 0.3 for an early metal's d and 0.7 for a metal's p."}, "notes": ["Our DFT code projects the states on free atoms' orbitals, made orthogonal by Löwdin's method, and our own script averages over energy, so counts and shares are approximate.", "A shell's centre is the mean energy of the middle 80% of its filled states, over all its element's atoms, and its marks are the means around their 10% and 90% points. Its count includes its share of the bonds, so a formally empty shell has one too.", "Energies are from the Fermi level, and states are counted down to −12 eV, or −17 for Hf 5d and Si 3p. A shell may have gaps between its marks, so its centre is a mean and needn't be a level. Weight in a distant band can pull a mark far out, and the centre too.", "Densities of states are of both spins, and are converged to about 5%, except beside narrow peaks and in dips. Those at the Fermi level are averaged over about 0.1 eV, so beside a steep edge they take in its tail.", "The rest of the states lies in shells that aren't named, such as most elements' outer s, or in no orbital, as between the atoms. Most metals' empty p shells aren't projected on, so their neighbours' counts and shares take in part of that weight.", "These states are calculated without spin–orbit coupling, which would split Hf 5d.", "The remaining notes are on the crystal's structure and ground state.", "r²SCAN puts the magnetic metals Cr, Fe and Co too low in energy beside many of their compounds, so one that has been made can seem unstable, most of all where that element is among its competing phases.", "r²SCAN can give a metal moments that are too large, or that the real one lacks, and can choose the wrong order."], "caution": "The crystal's structure or ground state is in some doubt; see the notes after the results.", "structure": {"cell": {"a": 5.048, "b": 7.787, "c": 17.048}, "sites": [["Hf", "4i", 0, 0, 0.1418], ["Hf", "8l", 0, 0.261, 0.4056], ["Fe", "4g", 0, 0.2535, 0], ["Fe", "8k", 0.25, 0.25, 0.25], ["Si", "4e", 0.2566, 0, 0], ["Si", "4f", 0.2599, 0.5, 0], ["Si", "4i", 0, 0, 0.3001], ["Si", "4j", 0.5, 0, 0.2114], ["Si", "8l", 0, 0.3506, 0.1358]], "relaxed_in": "r²SCAN", "starting_structure": "a calculated one from the Materials Project"}, "values": {"filled_shells": {"Hf 5d": {"electrons_per_atom": 3.4, "centre_eV": -3.15, "lower_mark_eV": -7.8, "upper_mark_eV": -0.7}, "Fe 3d": {"electrons_per_atom": 7.0, "centre_eV": -2.52, "lower_mark_eV": -4.8, "upper_mark_eV": -0.8}, "Si 3p": {"electrons_per_atom": 2.9, "centre_eV": -4.27, "lower_mark_eV": -8.7, "upper_mark_eV": -1.5}}, "states_at_the_fermi_level_per_eV_per_atom": 0.41, "mean_states_per_eV_per_atom_in_ranges_from_the_fermi_level": {"−1.5 to 0 eV": 0.52, "−0.3 to 0 eV": 0.45, "0 to 0.3 eV": 0.49, "0 to 1.5 eV": 0.51}, "shares_at_the_fermi_level_percent": {"Fe 3d": 49, "Hf 5d": 26, "Si 3p": 17, "the rest": 7}, "states_at_the_fermi_level_per_eV_per_atom_of_its_element": {"Hf 5d": 0.43, "Fe 3d": 0.81, "Si 3p": 0.14}}, "ground_state": {"method": "r²SCAN", "program": "our DFT code", "energy_above_hull_meV_per_atom": 2, "magnetic_order": "antiferromagnetic", "kind_of_order_is_decided_in_this_method": false}, "notes_on_the_results": {"notes": ["Within 1.5 eV of the Fermi level the density of states, per eV and atom and averaged over about 0.1 eV, is highest (0.77) at +0.80 eV. It stays above half of that from −0.58 to +1.13 eV. Within 1.5 eV of the Fermi level it is lowest (0.30) at +1.25 eV.", "The remaining notes are on the crystal's structure and ground state.", "The magnetic order is undecided, since the lowest states are too close to rank with confidence."]}, "run_times": {"this_property": ["Our DFT code, r²SCAN single point with density of states (48 atoms, 105 k-points, 468-point k-mesh for the density of states, spin-polarised): 13 min on 16 vCPUs (AMD EPYC)."]}}